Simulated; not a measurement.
{"formula": "C4H8Br2CdO4Pb2", "space_group": "P-1", "property": "spin–orbit splittings at the band edges", "method": {"name": "r²SCAN with spin–orbit coupling", "program": "dft", "known_error": "In our tests on 11 semiconductors with no atom heavier than tellurium, r²SCAN's split-off energies were typically 5% under the measured ones (in Carrier and Wei, arXiv:cond-mat/0403409), while its gaps are usually too narrow, and its spin splittings have had only one test against measurement (Sakano et al., arXiv:1205.3005)."}, "notes": ["The bands, and so the gap, were made self-consistent with spin–orbit coupling, with no atom moved.", "The crystal has an inversion, which with time reversal keeps every level twofold, so no band's spins are split.", "Coordinates of k are in the reciprocal axes of the conventional cell.", "The remaining notes are on the crystal's structure and ground state.", "The gap in r²SCAN+rVV10 is typically 20 to 30% too narrow, by our tests.", "With spin–orbit coupling a gap in r²SCAN+rVV10 is usually too narrow, so it needn't be nearer the real one than the gap without."], "values": {"r²SCAN_gap_without_the_coupling_eV": 3.62, "r²SCAN_gap_with_the_coupling_eV": 3.4, "valence_top_at": "near k = (0.54, 0.37, −0.37)", "conduction_bottom_at": "near k = (0.38, 0, −0.33)", "valence_spin_splitting_meV": 0, "valence_spin_splitting_coefficient_α_eV_Å": 0, "conduction_spin_splitting_meV": 0, "conduction_spin_splitting_coefficient_α_eV_Å": 0}, "structure": {"cell": {"a": 7.352, "b": 8.106, "c": 10.754, "alpha": 84.57, "beta": 89.44, "gamma": 64.19}, "sites": [["Pb", "2i", 0.0797, 0.1659, 0.3906], ["Pb", "2i", 0.246, 0.9262, 0.1018], ["Cd", "2i", 0.1765, 0.0447, 0.744], ["H", "2i", 0.1136, 0.3349, 0.9889], ["H", "2i", 0.1184, 0.573, 0.0989], ["H", "2i", 0.1582, 0.5479, 0.865], ["H", "2i", 0.2213, 0.6335, 0.4232], ["H", "2i", 0.288, 0.661, 0.9286], ["H", "2i", 0.4373, 0.6332, 0.3479], ["H", "2i", 0.4518, 0.6538, 0.5791], ["H", "2i", 0.4677, 0.8386, 0.4867], ["C", "2i", 0.023, 0.6833, 0.0282], ["C", "2i", 0.1362, 0.6725, 0.9076], ["C", "2i", 0.3017, 0.7182, 0.3967], ["C", "2i", 0.366, 0.7747, 0.5131], ["O", "2i", 0.0306, 0.8313, 0.8225], ["O", "2i", 0.0347, 0.1405, 0.9291], ["O", "2i", 0.1739, 0.876, 0.3172], ["O", "2i", 0.1922, 0.9038, 0.5682], ["Br", "2i", 0.173, 0.3619, 0.6566], ["Br", "2i", 0.4429, 0.1878, 0.1801]], "relaxed_in": "r²SCAN+rVV10", "starting_structure": "a measured one from the Crystallography Open Database"}, "ground_state": {"method": "r²SCAN+rVV10", "program": "dft", "energy_above_hull_meV_per_atom": 157, "magnetic_order": "none"}, "notes_on_the_results": {"notes": ["Without the coupling, neither edge is a threefold level that lies clear of the other bands, so no split-off energy is given."]}, "run_times": {"this_property": ["r²SCAN single point, 2 runs (42 atoms): 17 s (18 k-points) and 23 s (75 k-points) on 16 vCPUs (AMD EPYC).", "r²SCAN single point with band energies, 4 runs (42 atoms, 18 k-points): from 11 s (bands at 15 k-points) to 27 s (bands at 89 k-points) on 16 vCPUs (AMD EPYC), summing to 78 s.", "r²SCAN+SOC single point with band energies (42 atoms, 18 k-points, with a search for the band edges over many further k-points): 36 s on 16 vCPUs (AMD EPYC).", "Together these used 41 vCPU-minutes."]}}